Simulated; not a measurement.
{"formula": "Ba2Sn2Ge", "space_group": "C2/m", "property": "optical response and colour of a metal", "method": {"name": "r²SCAN", "program": "dft", "known_error": "In our tests on 21 metals, its reflectance near 633 nm missed the measured one by 4 percentage points in the median, but by 19 to 28 in copper, TiN and AuAl₂, and in an earlier test by 38 in VN."}, "notes": ["The spectrum is that of independent particles, without local fields or spin–orbit coupling. The free electrons' damping isn't calculated, but taken as 0.1 eV. The transitions between bands are smeared by 0.1 eV, and their lifetimes, which would smooth peaks and dips, are left out.", "A reflectance is a flat surface's at normal incidence, and the colour is that of its mirror reflection in daylight. They and ε are means over polarisations. The film is free-standing and has that mean ε, and the sunlight is AM1.5G. The sphere is far smaller than the wavelength, and a value for a range is a mean over photon energy.", "The lowest plasmon is taken as the first energy at which ε₁ rises through zero with an ε₂ under 2, or under 5 if that zero is sharp. The strongest peak of energy loss can lie far higher. Over 8 eV ε₁ often grazes zero, so the plasmon can be many eV wide, and another zero could have counted. Its energy hasn't been tested against measurement."], "structure": {"cell": {"a": 12.808, "b": 5.184, "c": 11.587, "beta": 116.84}, "sites": [["Ba", "4i", 0.0069, 0, 0.165], ["Ba", "4i", 0.1818, 0, 0.6127], ["Sn", "4i", 0.3073, 0, 0.9429], ["Sn", "4i", 0.4755, 0, 0.6152], ["Ge", "4i", 0.2913, 0, 0.1732]], "relaxed_in": "r²SCAN", "starting_structure": "a calculated one from the Alexandria database"}, "values": {"unscreened_plasma_energy_of_free_electrons_eV": 2.16, "least_unscreened_plasma_energy_over_polarisations_eV": 0.99, "polarisation_of_plasmon_and_onset": "in the direction in which the crystal conducts best", "lowest_plasmon_eV": 10.58, "interband_onset_eV": null, "reflectance_percent": {"450 nm": 50, "550 nm": 46, "633 nm": 47, "650 nm": 47}, "permittivity_at_633_nm": {"ε1": 7.1, "ε2": 17}, "interband_ε2": {"0.5 eV": 22, "0.75 eV": 27, "1 eV": 21, "1.25 eV": 16, "1.5 eV": 14, "2 eV": 17, "3 eV": 14, "5 eV": 6.1}, "colour_CIELAB": {"L*": 74, "a*": 1, "b*": -3, "C*": 3}, "sunlight_absorbed_by_an_opaque_piece_percent": 51, "daylight_through_a_10_nm_film_percent": 27, "width_of_hyperbolic_range_eV": 0.0, "absorption_of_a_small_sphere_in_water_um2_per_um3": {"400 to 700 nm": 13, "700 to 1350 nm": 5.1}, "mean_interband_ε2_from_800_to_2500_nm": 20}, "ground_state": {"method": "r²SCAN", "program": "dft", "energy_above_hull_meV_per_atom": 114, "magnetic_order": "none"}, "notes_on_the_results": {"notes": ["The free electrons' plasma energy is 2.16 eV (3.4 along b, 1.3 nearly perpendicular to the ab plane and 1.0 at 3° from a). The plasmon is given for light polarised in the direction in which the crystal conducts best. That polarisation's ε₁ first rises through zero at 1.51 eV, but with an ε₂ of 14 that is too damped to count as a plasmon. The lowest zero that is sharp, or has little loss, is the plasmon at 10.58 eV.", "Up to 8 eV, the mean ε₂ of the transitions between bands has a local peak of 17 at 2.6 eV. For light polarised in the direction in which the crystal conducts best, the ε₂ of the transitions between bands is already over 1 at 0.3 eV, the lowest energy that is looked at, so no onset is given. A clear window, in which it stays under 1 just above the plasmon, is looked for only where the plasmon lies under 5 eV.", "At 633 nm, depending on the polarisation, the reflectance runs from 43 to 50%, a contrast of 7 points.", "The absorption of a small sphere of it in water has no strong, clear peak between 0.5 and 5 eV, but rises to 88 μm² per μm³ by 5 eV. The sphere's plasmon needs ε₁ near −3.5 and a small ε₂.", "From 0.3 eV, the lowest energy that is looked at, to 1.51 eV, ε₁ is negative for one polarisation and positive for another, and that is the widest of several such stretches. But to count as hyperbolic it has to be larger in size than ε₂ in both, and no such range is 0.05 eV wide. Within that stretch it comes nearest at 0.30 eV, where ε is −77 + 100i along b and 11 + 8.2i at 19° from a."]}, "run_times": {"this_property": ["r²SCAN single point with independent-particle optics (10 atoms, 200 k-points, 100-point k-mesh for the optics, 176 bands, k·p interpolation between the k-points): 47 s on 16 vCPUs (AMD EPYC)."]}}